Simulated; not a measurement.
{"material": "amorphous Si₇₀N₃₀ at 2.320 g/cm³", "nominal_atomic_percent": {"N": 30.0, "Si": 70.0}, "how_its_cells_were_made": "Learned potentials (NEPs) cooled 6 melts of about 100 atoms (starting temperature 2900 to 3300 K) at 5.1 to 5.8 K/ps, at the stated density. Of several coolings of each, the amorphous one of lowest energy was annealed by the learned potential PET-MAD. The amorphous ones were 6 from NEP89. VASP, in r²SCAN+rVV10 without spin, then relaxed each glass's atoms at 0 K. Springs hindered gas molecules from forming while it was hot. The density is an input. So fast a quench leaves far more dangling bonds than a real film has, and the composition may really crystallise or unmix.", "cell": "Number 2 of 6. One cell's values scatter about the glass's.", "atoms_in_the_cell": {"N": 30, "Si": 70}, "structure": {"method": "A learned potential's quench, last relaxed in r²SCAN+rVV10 by our DFT code.", "cubic_cell_side_angstrom": 11.953, "positions_angstrom": {"N": [[8.87, 11.32, 2.51], [10.98, 3.49, 0.11], [6.78, 3.72, 5.64], [0.04, 3.2, 7.45], [10.13, 0.58, 0.16], [7.89, 1.44, 4.17], [1.95, 4.94, 5.86], [7.82, 1.77, 1.21], [11.17, 1.69, 9.82], [6.95, 3.85, 2.79], [11.0, 10.02, 5.84], [9.55, 2.8, 5.83], [7.64, 10.9, 0.4], [1.21, 3.63, 10.2], [9.79, 2.87, 2.92], [0.81, 11.74, 6.19], [0.6, 11.35, 10.89], [6.16, 3.81, 11.89], [10.49, 0.54, 4.48], [2.4, 2.12, 6.3], [8.26, 10.68, 5.31], [3.37, 7.29, 6.83], [1.28, 1.0, 8.63], [11.18, 10.89, 8.49], [1.54, 9.35, 7.35], [1.28, 7.72, 4.8], [8.62, 2.58, 10.66], [0.38, 10.46, 3.56], [3.41, 11.52, 7.41], [0.17, 3.11, 4.62]], "Si": [[7.36, 7.17, 10.62], [10.65, 3.96, 1.83], [5.21, 3.67, 6.53], [10.34, 9.13, 0.36], [4.98, 4.19, 10.58], [10.54, 2.32, 4.45], [8.53, 6.54, 3.91], [8.43, 9.85, 1.63], [7.65, 6.59, 0.91], [8.29, 5.65, 9.14], [7.17, 2.4, 11.66], [9.61, 9.98, 8.59], [6.29, 4.75, 1.41], [3.31, 1.03, 11.59], [8.35, 3.32, 9.07], [2.28, 4.42, 1.6], [5.49, 8.62, 4.08], [8.83, 11.9, 4.13], [0.52, 4.31, 3.3], [0.92, 8.76, 3.35], [9.75, 6.11, 1.93], [11.61, 7.59, 1.63], [6.84, 4.86, 4.26], [4.45, 0.3, 3.78], [8.63, 0.26, 1.03], [2.63, 3.32, 11.29], [3.97, 1.96, 5.43], [2.35, 8.5, 5.99], [0.52, 2.53, 9.0], [4.89, 11.93, 6.51], [0.16, 10.39, 7.1], [0.71, 6.03, 5.11], [6.53, 10.13, 5.65], [7.23, 6.69, 7.28], [7.86, 2.3, 5.73], [10.25, 3.65, 7.19], [5.52, 1.01, 10.74], [4.87, 6.27, 4.17], [0.86, 11.3, 2.09], [2.87, 0.46, 2.01], [2.34, 10.98, 10.64], [11.92, 4.67, 11.0], [4.99, 6.64, 10.09], [11.39, 11.24, 0.24], [4.29, 8.09, 8.16], [11.94, 0.16, 9.46], [2.86, 10.08, 8.35], [2.78, 9.8, 2.05], [9.1, 7.29, 6.01], [10.82, 5.97, 6.85], [3.56, 7.14, 11.95], [3.59, 10.0, 4.3], [11.67, 11.32, 4.91], [6.86, 0.86, 7.6], [4.22, 5.75, 1.91], [7.25, 8.14, 2.64], [1.17, 3.33, 6.08], [6.49, 8.91, 7.68], [5.87, 2.74, 8.78], [10.63, 6.13, 9.34], [10.23, 2.1, 11.21], [3.85, 9.52, 11.93], [3.59, 5.64, 6.07], [9.38, 9.6, 6.22], [6.38, 10.81, 11.15], [7.39, 10.75, 8.96], [2.0, 0.64, 7.09], [8.05, 2.51, 2.77], [9.6, 8.2, 10.2], [1.23, 6.22, 0.42]]}}, "density": {"method": "It's an input.", "g_per_cm3": 2.32}, "pressure": {"method": "The static pressure at that density, in r²SCAN+rVV10 by our DFT code.", "known_error": "It was within 1.5 GPa of VASP's in 19 films. It depends on the quench, and isn't a prediction of a deposited film's stress.", "gpa": -6.8}, "thermal_conductivity": {"method": "Calculated by the harmonic theory of Allen and Feldman, in r²SCAN+rVV10 without spin, by our plane-wave PAW DFT code. That relaxed the cell's atoms again at its volume, to 0.003 eV/Å, and found its force constants by perturbation theory, at 500 eV and the k-point (¼, ¼, ¼). They were interpolated to 4×4×4 wavevectors, with the long-ranged forces of the Born charges. A mode's diffusivity sums its couplings to the others by the heat flux, and we gave that sum's delta function a Gaussian's standard deviation of 1.3 meV, which is four spacings of the lower half of the modes. The modes have Bose–Einstein statistics, and the structure is frozen at every temperature. Anharmonicity, the long free paths of sound waves, any electrons' heat and a film's interfaces are left out.", "known_error": "It failed its check, and can read far too low. For 17 films of silicon nitride, silicon and carbon at room temperature, it gave a median 0.7 of the measured value, and 0.4 to 1.0 for eight in ten. It told them apart no better than one constant does. Hydrogenated silicon came out at a third of the measured value, and a bulk diamond-like carbon at under a tenth. Three carbon films read 0.8 to 1.5 at room temperature, and 0.4 to 0.9 at 100 K.", "cautions": ["Some of these results are doubtful; see the notes after them."], "at_300_k_w_per_m_k": 0.834, "along_x_y_and_z_at_300_k_w_per_m_k": [0.739, 0.86, 0.902], "by_temperature_w_per_m_k": {"100 K": 0.435, "150 K": 0.612, "200 K": 0.721, "250 K": 0.789, "300 K": 0.834, "400 K": 0.886, "500 K": 0.913, "600 K": 0.929}, "notes_on_the_results": {"cautions": ["In this cell, halving or doubling the Gaussian changes the value at 100 K by 18%."]}}, "dielectric_response": {"method": "Perturbation theory in r²SCAN+rVV10 by our DFT code, on a shifted 2×2×2 mesh, with the ions' part from the harmonic modes at Γ. One soft mode can dominate that part in a cell.", "known_error": "These weren't checked against measurements, and defect levels in a quenched cell's gap can inflate them. In 16 cells the electronic constant was a median 7% above that of a method in VASP, and the static one 11%.", "electronic_dielectric_constant": 12.8, "static_dielectric_constant": 16.1, "mean_born_charges_e": {"N": -3.18, "Si": 1.36}}, "notes_on_the_results": {"remarks": ["The cells that count have small voids, as 2% of their volume lies over 2.5 Å from any atom."]}, "run_times": ["r²SCAN+rVV10 relaxation, perturbation theory with a field and Allen–Feldman sums in our DFT code (100 atoms): 784 s on 16 vCPUs (AMD EPYC)."]}